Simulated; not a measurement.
{"formula": "Al2W3O12", "space_group": "Pbcn", "property": "the optical frequencies, with the atoms that move in each", "method": {"name": "lattice dynamics at Γ, starting from the crystal as relaxed in vdW-DF2", "program": "VASP 6.6.1", "run_in": "vdW-DF2", "as_run": ["VASP calculated the vibrations at Γ from displacements in vdW-DF2, for the relaxed crystal."], "in_general": "The harmonic frequencies at the zone centre of the primitive cell are calculated in the ground state's own method and magnetic order, for a metal or an insulator. They leave out the longitudinal shift, anharmonicity and the rest of the zone, so they can't show that a crystal is stable. Against 15 or more crystals' measurements, r²SCAN's and HSE06's highest frequency was typically 2 or 3% off, more if soft. Our DFT code gives the force constants, or VASP the forces on displaced atoms, from which our own scripts take them. The scripts impose the crystal's symmetry and the acoustic sum rule, and find the modes."}, "notes": ["VASP calculated the vibrations at Γ from displacements in vdW-DF2, for the relaxed crystal."], "values": {"lowest_optical_vibration_at_Γ_in_cm⁻¹": 23, "highest_vibration_at_Γ_without_the_longitudinal_shift_in_cm⁻¹": 997}, "structure": {"cell": {"a": 12.852, "b": 9.256, "c": 9.334}, "sites": [["Al", "8d", 0.1198, 0.2503, 0.0342], ["W", "4c", 0, 0.5257, 0.25], ["W", "8d", 0.1448, 0.1036, 0.3823], ["O", "8d", 0.0208, 0.1815, 0.4291], ["O", "8d", 0.0662, 0.3636, 0.8801], ["O", "8d", 0.0948, 0.4112, 0.1626], ["O", "8d", 0.1404, 0.0897, 0.9087], ["O", "8d", 0.1689, 0.1386, 0.1944], ["O", "8d", 0.2442, 0.183, 0.4942]], "relaxed_in": "vdW-DF2", "starting_structure": "a calculated one from the Materials Project"}, "notes_on_the_results": {"notes": ["Optical vibrations at Γ in cm⁻¹, each with the element that has the largest share of its kinetic energy: 23 (87% O), 53 (51% O), 53 (59% W), 55 (64% W), 61 (63% W), 66 (62% W), 66 (63% W), 67 (56% W), 70 (55% W), 72 (59% W), 73 (63% W), 76 (72% W), 86 (91% O), 88 (64% O), 88 (74% O), 89 (61% W), 89 (59% O), 91 (69% W), 92 (65% W), 97 (63% O), 99 (66% W), 101 (63% W), 103 (70% O), 105 (70% W), 109 (56% W), 110 (74% W), 115 (54% W), 116 (55% O), 116 (74% W), 118 (73% W), 123 (73% W), 123 (64% W), 124 (79% W), 125 (50% W), 128 (60% W), 128 (78% W), 128 (72% W), 144 (73% O), 149 (62% W), 150 (93% O), 151 (71% O), 152 (50% O), 154 (65% W), 155 (69% O), 156 (59% W), 163 (85% O), 174 (71% O), 185 (77% O), 186 (83% O), 187 (88% O), 191 (83% O), 198 (86% O), 199 (76% O), 201 (78% O), 205 (75% O), 211 (90% O), 213 (82% O), 215 (91% O), 217 (83% O), 220 (81% O), 228 (88% O), 230 (84% O), 230 (90% O), 235 (90% O), 237 (91% O), 256 (81% O), 257 (95% O), 258 (82% O), 259 (98% O), 263 (78% O), 263 (73% O), 266 (89% O), 266 (79% O), 267 (79% O), 271 (91% O), 273 (76% O), 275 (78% O), 277 (86% O), 278 (90% O), 279 (77% O), 283 (74% O), 283 (79% O), 283 (78% O), 287 (92% O), 288 (87% O), 289 (88% O), 289 (90% O), 294 (85% O), 296 (90% O), 296 (84% O), 302 (81% O), 303 (79% O), 304 (88% O), 310 (93% O), 315 (90% O), 316 (74% O), 319 (84% O), 320 (87% O), 323 (86% O), 325 (79% O), 327 (92% O), 331 (87% O), 332 (81% O), 332 (74% O), 332 (86% O), 336 (88% O), 338 (83% O), 339 (69% O), 345 (96% O), 345 (85% O), 346 (67% O), 347 (77% O), 349 (86% O), 354 (71% O), 354 (96% O), 356 (86% O), 360 (95% O), 363 (70% O), 366 (86% O), 370 (93% O), 370 (70% O), 371 (79% O), 372 (76% O), 372 (85% O), 374 (84% O), 375 (91% O), 378 (94% O), 381 (75% O), 386 (68% O), 394 (71% Al), 396 (65% Al), 396 (60% Al), 398 (60% Al), 402 (55% Al), 402 (61% Al), 403 (64% Al), 403 (59% Al), 405 (55% O), 406 (49% O), 409 (56% Al), 410 (49% Al), 412 (47% O), 417 (47% O), 425 (51% Al), 429 (51% Al), 437 (71% Al), 439 (71% Al), 441 (50% Al), 443 (63% Al), 444 (69% Al), 469 (68% Al), 480 (71% Al), 482 (71% Al), 788 (89% O), 790 (90% O), 791 (90% O), 793 (90% O), 793 (90% O), 798 (89% O), 801 (89% O), 801 (89% O), 803 (90% O), 803 (90% O), 813 (90% O), 833 (90% O), 837 (91% O), 838 (90% O), 842 (90% O), 843 (91% O), 846 (91% O), 848 (91% O), 849 (91% O), 849 (91% O), 850 (91% O), 854 (91% O), 854 (91% O), 856 (91% O), 856 (91% O), 864 (91% O), 866 (91% O), 868 (92% O), 868 (91% O), 933 (95% O), 936 (92% O), 937 (97% O), 951 (97% O), 957 (97% O), 966 (97% O), 969 (97% O), 970 (98% O), 970 (95% O), 972 (98% O), 975 (97% O), 977 (97% O), 978 (93% O), 980 (93% O), 987 (96% O), 987 (97% O), 989 (98% O), 992 (95% O), 997 (100% O). In a polar crystal these are the transverse frequencies.", "Each element's frequency in cm⁻¹, if one of its atoms moved in every primitive cell, all in step, with the other atoms held, as a root mean square over sites and directions: Al 386, W 300 and O 549. The root mean square of all the frequencies at Γ, with the three acoustic ones as zero, is 496 cm⁻¹."]}, "run_times": {"this_calculation": ["VASP, vdW-DF2 forces in one displaced cell for Γ phonons, 51 runs (68 atoms, 8 k-points): 24 to 58 min each on 16 vCPUs, summing to 31 h."]}}